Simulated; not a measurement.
{"formula": "C17H11NO4", "space_group": "P-1", "property": "band gap", "method": {"name": "HSE06, without phonons or spin–orbit coupling, but for the values that name the coupling", "program": "dft", "known_error": ""}, "notes": ["Coordinates of k are in the reciprocal axes of the conventional cell."], "values": {"band_gap_eV": 3.98, "gap_type": "indirect, but nearly direct", "valence_top_at": "zone-boundary point k = (0.5, 0, −0.5)", "conduction_bottom_at": "zone-boundary point k = (0, 0.5, 0)", "least_direct_gap_eV": 4.0, "least_direct_gap_at": "zone-boundary point k = (0, 0.5, 0)", "band_gap_with_spin_orbit_eV": 3.98}, "structure": {"cell": {"a": 6.819, "b": 8.424, "c": 11.877, "alpha": 96.03, "beta": 105.81, "gamma": 108.39}, "sites": [["C", "2i", 0.0373, 0.1965, 0.4608], ["C", "2i", 0.029, 0.7371, 0.4422], ["C", "2i", 0.0828, 0.557, 0.2544], ["C", "2i", 0.1008, 0.5157, 0.7124], ["C", "2i", 0.1267, 0.4227, 0.6174], ["C", "2i", 0.176, 0.1628, 0.8731], ["C", "2i", 0.1765, 0.0027, 0.8939], ["C", "2i", 0.212, 0.8109, 0.4094], ["C", "2i", 0.239, 0.719, 0.314], ["C", "2i", 0.2557, 0.3044, 0.967], ["C", "2i", 0.2602, 0.9906, 0.011], ["C", "2i", 0.283, 0.8417, 0.062], ["C", "2i", 0.3012, 0.4607, 0.5602], ["C", "2i", 0.341, 0.1321, 0.105], ["C", "2i", 0.3401, 0.2904, 0.0851], ["C", "2i", 0.4176, 0.077, 0.2182], ["C", "2i", 0.4283, 0.7973, 0.2701], ["H", "2i", 0.1018, 0.488, 0.178], ["H", "2i", 0.1116, 0.1753, 0.7818], ["H", "2i", 0.1127, 0.8938, 0.8198], ["H", "2i", 0.2194, 0.6404, 0.7605], ["H", "2i", 0.2511, 0.4268, 0.949], ["H", "2i", 0.3168, 0.5725, 0.5197], ["H", "2i", 0.3276, 0.9377, 0.4553], ["H", "2i", 0.4035, 0.4001, 0.1586], ["H", "2i", 0.4631, 0.4787, 0.6206], ["H", "2i", 0.4665, 0.6984, 0.223], ["H", "2i", 0.4252, 0.1211, 0.6569], ["O", "2i", 0.0547, 0.933, 0.6158], ["O", "2i", 0.234, 0.3114, 0.4667], ["O", "2i", 0.2342, 0.6951, 0.0114], ["O", "2i", 0.5005, 0.1605, 0.3198], ["N", "2i", 0.3777, 0.9028, 0.1854]], "relaxed_in": "r²SCAN+rVV10", "starting_structure": "a measured one from the Crystallography Open Database"}, "ground_state": {"method": "r²SCAN+rVV10", "program": "dft", "energy_above_hull_meV_per_atom": 210, "band_gap_eV": 3.16, "magnetic_order": "none"}, "notes_on_the_results": {"notes": ["Spin–orbit coupling doesn't change the gap in r²SCAN on this structure, and so is taken not to change HSE06's."]}, "run_times": {"this_property": ["HSE06 single point with band energies (66 atoms, 12 k-points, bands at 7 k-points): 34 s on 32 vCPUs (Intel Xeon).", "r²SCAN single point, 2 runs (66 atoms): 10 s (18 k-points) and 14 s (72 k-points) on 16 vCPUs.", "r²SCAN single point with band energies, 3 runs (66 atoms, 18 k-points): from 13 s (bands at 15 k-points) to 1.8 min (bands at 96 k-points) on 16 vCPUs, summing to 2.3 min.", "r²SCAN+SOC single point with band energies (66 atoms, 18 k-points, with a search for the band edges over many further k-points): 46 s on 16 vCPUs (Intel Xeon).", "Together these used 73 vCPU-minutes.", "Of these, the runs added for a study of the band edges with spin–orbit coupling (methods run: r²SCAN, r²SCAN+SOC) used 55 vCPU-minutes.", "A calculation may also rest on runs that weren't added for it."]}}